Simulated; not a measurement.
{"material": "amorphous SiO₂/largely crystalline HfO₂ with an oxide layer of 75% Al and 25% Ca", "family": "dipole layers between amorphous silica and largely crystalline hafnia", "design": {"dopant": "Ca", "codopant": "Al", "share": 75}, "added_cations_1e14_per_cm2": {"Al": 5.44, "Ca": 1.81}, "method": "Learned potentials made this structure. NEP89 quenched the two films, and PET-MAD relaxed them, and then, with every mass set to 25 u, melted the middle of the stack at 5000 K, held it at 3200 K for 4.5 ps, cooled it to 1400 K in 9 ps and then to 100 K, and relaxed it. r²SCAN at 500 eV (PAW, Γ point, dipole correction) then relaxed it for up to 12 steps, towards 0.12 eV/Å. Atoms tagged 0 stayed where the potentials put them, and those tagged 2 moved as one body. The undoped stacks' and crystalline oxides' values were calculated beforehand in the DFT code, with the same PAW files. A threshold shift is the vacuum step of a blank, which is the same stack with a layer of HfO₂, less this stack's.", "check_against_measurements": "This method missed its check: for six elements, differences between mean shifts were 0.32 V off, where 0.25 was allowed and predicting no change gives 0.44. That supports a large change's direction, and not its size. The other quantities are unchecked. Measured with Al alone, in other stacks: +40 mV for each 10¹⁴/cm² (Suarez-Segovia et al., IEEE Electron Device Letters), and +0.12 V for 0.56 nm of its oxide (Zheng et al., IEEE Transactions on Electron Devices, 2022). No measured shift was compared for Ca.", "limits": "There is no silicon channel, gate metal or fixed charge, and the layer was put at the interface by hand. The potentials have no explicit long-range electrostatics. PET-MAD's energies favour large dipoles more than r²SCAN's do, so it probably exaggerates differences between layers. The slab's free faces can set its gap. The melt's height is fixed by an assumed volume for each oxide, which the added thickness mostly repeats.", "note": "This is one small glass. Its step scatters from glass to glass by 0.6 to 1.2 V, depending on the layer, so only the mean of many is a prediction. A state's shares are as the DFT code divides it among the atoms, and another division would give other shares.", "zero_of_the_shifts": "The blank only adds HfO₂ to HfO₂, which should shift nothing, yet its vacuum step lies 0.26 ± 0.05 V from that of the stack with no layer, for an unknown cause. So the zero of these shifts is unsure by about that much, and those from the blank were mostly more negative than the measured ones. This layer's mean shift is negative from the blank and positive from the stack with no layer, so the calculation doesn't show which way it moves a threshold.", "threshold_shift_of_all_cells_V": {"mean": -0.211, "standard_error": 0.076, "cells": 126, "mean_from_the_stack_with_no_layer": 0.06}, "r2SCAN": {"vacuum_step_hafnia_less_silica_eV": -3.264, "slab_gap_eV": 2.768, "highest_filled_state_shares": {"O": 0.95, "Si": 0.04, "Hf": 0.0, "Ca": 0.02, "Al": 0.0}, "lowest_empty_state_shares": {"O": 0.39, "Si": 0.0, "Hf": 0.61, "Ca": 0.0, "Al": 0.0}, "threshold_shift_V": 2.38, "largest_force_left_eV_per_angstrom": 0.098, "dopants": {"Al": {"effective_coordination_number": 4.04, "oxygen_bond_angstrom": 1.776, "share_of_its_oxygens_on_Si": 0.41, "share_of_its_oxygens_on_Hf": 0.55}, "Ca": {"effective_coordination_number": 4.77, "oxygen_bond_angstrom": 2.377, "share_of_its_oxygens_on_Si": 0.6, "share_of_its_oxygens_on_Hf": 0.4}}, "Si_O_Si_bridges": 41, "oxygens_on_one_Si": 14, "O_O_bonds": 0}, "structure_from_the_learned_potentials": {"cell_angstrom": [10.5, 10.5, 28.0], "elements": "O Si O O O O Si O O O Si O O Si O O Si Si Si O O Si O O O Si Si O Si O O O Si O O Si Si O O Si O Si O Si O O O O Si Si O O Si O O Si O O Si O O O O O O O Si O O O Si O O O Hf O O O O O Hf O O Hf O O Hf O O O Hf O O O Hf O O O Hf O Hf O O O O O O O O O O O Hf O O Hf Hf Hf O O Hf O O Hf Hf Hf Hf Hf Hf Hf O O O Hf Hf Hf O O O O O O Hf O Ca O Al O O O O O Al Al Ca O Al O O Al O O Al", "tags": "0100100010110011011101001011001101001001100010000001001000010111011011111122122211121122122121122121112221121222221121222221212221111111211112121111111111111111111", "positions_angstrom": [[7.891, 5.193, 6.162], [9.355, 1.895, 10.235], [6.822, 0.282, 7.891], [1.609, 0.13, 7.842], [1.888, 1.649, 10.157], [0.536, 1.276, 5.72], [8.693, 3.921, 6.826], [8.406, 7.182, 7.863], [3.313, 8.765, 11.809], [0.491, 7.145, 7.755], [1.984, 8.769, 12.761], [7.83, 1.861, 9.697], [2.058, 3.404, 5.212], [9.74, 7.282, 8.801], [9.811, 6.167, 9.994], [7.122, 9.148, 9.831], [4.563, 2.6, 8.1], [3.759, 8.563, 10.246], [1.322, 6.286, 14.438], [7.355, 5.242, 10.991], [5.439, 8.671, 7.595], [9.873, 9.481, 11.059], [3.94, 5.146, 5.073], [1.858, 6.798, 5.482], [2.328, 5.448, 9.629], [4.308, 0.776, 5.771], [6.797, 6.157, 12.167], [2.479, 8.194, 9.287], [6.03, 9.64, 8.745], [7.02, 7.79, 5.689], [6.369, 10.339, 12.132], [3.904, 0.949, 11.878], [7.302, 1.797, 8.157], [9.873, 8.744, 9.599], [4.41, 7.724, 5.327], [0.564, 7.515, 6.159], [7.077, 9.04, 11.448], [9.622, 7.086, 5.531], [4.414, 2.258, 5.023], [3.275, 2.116, 10.91], [9.641, 0.602, 11.158], [1.221, 1.483, 8.644], [6.127, 2.892, 8.198], [3.434, 6.524, 5.809], [7.928, 6.354, 13.349], [3.928, 3.719, 7.146], [5.436, 10.142, 5.414], [4.317, 1.161, 7.363], [8.194, 6.815, 6.282], [3.628, 3.622, 5.557], [8.135, 2.38, 6.873], [0.744, 9.245, 11.852], [0.884, 2.815, 6.141], [3.536, 6.479, 7.419], [10.146, 1.524, 8.872], [1.424, 10.497, 6.22], [8.848, 4.271, 8.386], [2.868, 0.084, 5.484], [5.616, 8.594, 5.978], [9.681, 3.382, 10.841], [0.703, 9.109, 5.901], [6.325, 7.678, 11.846], [1.635, 7.168, 13.09], [4.697, 9.813, 9.724], [10.112, 3.799, 6.052], [4.164, 2.524, 9.641], [3.115, 6.648, 8.986], [1.507, 2.741, 7.657], [5.424, 5.487, 12.871], [8.616, 8.904, 11.932], [5.3, 0.878, 12.76], [4.455, 7.096, 9.924], [6.639, 5.607, 15.585], [6.524, 8.501, 18.793], [10.055, 0.631, 21.448], [8.308, 10.015, 21.161], [10.361, 3.133, 18.62], [6.556, 9.693, 22.973], [8.306, 7.291, 20.969], [8.303, 2.041, 20.961], [9.89, 4.738, 17.576], [10.188, 0.759, 19.343], [1.881, 0.475, 17.007], [4.805, 8.545, 22.55], [7.948, 3.652, 17.97], [9.821, 8.526, 18.138], [1.304, 8.547, 22.554], [1.304, 4.768, 21.163], [2.082, 3.503, 16.502], [4.804, 10.016, 21.158], [8.304, 3.292, 22.547], [9.938, 3.944, 15.843], [8.306, 4.766, 21.161], [9.944, 6.179, 19.386], [8.204, 7.496, 18.909], [3.056, 2.0, 22.917], [3.06, 7.251, 22.926], [2.153, 9.625, 14.12], [6.555, 5.88, 21.452], [3.13, 0.696, 19.303], [5.807, 9.482, 15.673], [5.376, 7.952, 14.656], [4.803, 4.768, 21.162], [6.552, 7.252, 22.921], [6.554, 2.0, 22.915], [3.058, 6.166, 19.311], [4.552, 0.913, 17.184], [4.801, 7.292, 20.966], [2.743, 8.628, 18.661], [4.803, 2.041, 20.961], [10.051, 1.999, 22.92], [1.304, 10.016, 21.161], [3.054, 0.631, 21.446], [1.302, 7.294, 20.971], [5.01, 3.658, 17.634], [8.467, 1.816, 18.758], [8.306, 8.544, 22.552], [3.032, 4.774, 17.685], [3.054, 9.693, 22.974], [1.301, 2.044, 20.964], [4.803, 3.292, 22.547], [10.056, 9.691, 22.977], [10.052, 7.249, 22.929], [1.149, 7.381, 18.864], [10.054, 5.882, 21.455], [1.36, 1.809, 18.71], [1.303, 3.294, 22.549], [6.557, 0.629, 21.446], [3.054, 5.882, 21.454], [6.535, 4.976, 17.491], [8.281, 0.536, 17.325], [10.239, 9.914, 15.523], [6.551, 1.282, 19.327], [8.377, 6.826, 15.152], [4.699, 7.586, 18.725], [4.744, 2.04, 18.823], [6.554, 4.44, 22.975], [10.379, 6.736, 15.118], [2.704, 6.382, 15.335], [2.887, 3.239, 18.991], [6.508, 6.008, 19.24], [10.054, 4.44, 22.977], [4.693, 6.069, 14.9], [3.053, 4.44, 22.977], [1.192, 4.924, 11.328], [5.71, 2.436, 12.872], [3.298, 10.146, 17.752], [5.12, 0.368, 14.351], [4.537, 8.938, 17.103], [1.197, 5.826, 17.6], [7.779, 8.67, 15.924], [1.414, 1.824, 14.615], [9.16, 9.646, 16.766], [0.94, 3.43, 15.083], [3.677, 2.073, 15.384], [1.181, 4.745, 13.903], [4.668, 3.839, 12.884], [4.654, 6.158, 17.191], [4.215, 4.113, 14.583], [8.744, 4.748, 10.037], [3.217, 3.446, 11.878], [8.383, 6.212, 17.268], [1.2, 0.182, 15.194]]}, "structure_after_r2SCAN": {"cell_angstrom": [10.5, 10.5, 28.0], "elements": "O Si O O O O Si O O O Si O O Si O O Si Si Si O O Si O O O Si Si O Si O O O Si O O Si Si O O Si O Si O Si O O O O Si Si O O Si O O Si O O Si O O O O O O O Si O O O Si O O O Hf O O O O O Hf O O Hf O O Hf O O O Hf O O O Hf O O O Hf O Hf O O O O O O O O O O O Hf O O Hf Hf Hf O O Hf O O Hf Hf Hf Hf Hf Hf Hf O O O Hf Hf Hf O O O O O O Hf O Ca O Al O O O O O Al Al Ca O Al O O Al O O Al", "tags": "0100100010110011011101001011001101001001100010000001001000010111011011111122122211121122122121122121112221121222221121222221212221111111211112121111111111111111111", "positions_angstrom": [[7.891, 5.193, 6.162], [9.312, 1.873, 10.241], [6.822, 0.282, 7.891], [1.609, 0.13, 7.842], [1.862, 1.582, 10.157], [0.536, 1.276, 5.72], [8.693, 3.921, 6.826], [8.406, 7.182, 7.863], [3.34, 8.731, 11.784], [0.491, 7.145, 7.755], [1.985, 8.68, 12.667], [7.797, 1.819, 9.705], [2.058, 3.404, 5.212], [9.74, 7.282, 8.801], [9.765, 6.155, 9.999], [7.151, 9.076, 9.76], [4.563, 2.6, 8.1], [3.79, 8.531, 10.222], [1.083, 6.095, 14.139], [7.073, 5.234, 10.576], [5.439, 8.671, 7.595], [9.855, 9.454, 11.031], [3.94, 5.146, 5.073], [1.858, 6.798, 5.482], [2.396, 5.397, 9.592], [4.308, 0.776, 5.771], [6.568, 6.084, 11.815], [2.5, 8.16, 9.292], [6.03, 9.64, 8.745], [7.02, 7.79, 5.689], [6.441, 10.348, 11.969], [3.886, 0.882, 11.876], [7.302, 1.797, 8.157], [9.878, 8.747, 9.57], [4.41, 7.724, 5.327], [0.564, 7.515, 6.159], [7.093, 8.992, 11.367], [9.622, 7.086, 5.531], [4.414, 2.258, 5.023], [3.252, 2.025, 10.873], [9.615, 0.569, 11.158], [1.221, 1.483, 8.644], [6.127, 2.892, 8.198], [3.434, 6.524, 5.809], [7.781, 6.009, 12.912], [3.928, 3.719, 7.146], [5.436, 10.142, 5.414], [4.317, 1.161, 7.363], [8.194, 6.815, 6.282], [3.628, 3.622, 5.557], [8.135, 2.38, 6.873], [0.726, 9.176, 11.813], [0.884, 2.815, 6.141], [3.536, 6.479, 7.419], [10.146, 1.554, 8.895], [1.424, 10.497, 6.22], [8.848, 4.271, 8.386], [2.868, 0.084, 5.484], [5.616, 8.594, 5.978], [9.564, 3.379, 10.842], [0.703, 9.109, 5.901], [6.259, 7.681, 11.774], [1.728, 7.068, 12.986], [4.714, 9.803, 9.741], [10.112, 3.799, 6.052], [4.16, 2.473, 9.644], [3.148, 6.623, 8.973], [1.507, 2.741, 7.657], [5.179, 5.453, 12.518], [8.612, 8.824, 11.893], [5.373, 0.849, 12.619], [4.493, 7.073, 9.904], [6.276, 5.456, 15.062], [6.085, 8.104, 18.224], [9.542, 0.202, 20.834], [7.795, 9.586, 20.547], [9.794, 2.632, 17.994], [6.043, 9.264, 22.359], [7.794, 6.862, 20.355], [7.79, 1.613, 20.348], [9.412, 4.295, 17.039], [9.586, 0.298, 18.718], [1.346, 0.248, 16.5], [4.292, 8.117, 21.936], [7.433, 3.177, 17.304], [9.398, 8.123, 17.583], [0.791, 8.118, 21.94], [0.791, 4.34, 20.55], [1.679, 3.213, 15.759], [4.292, 9.587, 20.544], [7.791, 2.864, 21.934], [9.471, 3.774, 15.194], [7.792, 4.338, 20.547], [9.447, 5.747, 18.806], [7.743, 7.088, 18.314], [2.543, 1.571, 22.303], [2.546, 6.822, 22.312], [2.055, 9.545, 14.041], [6.042, 5.451, 20.838], [2.632, 0.288, 18.728], [5.63, 9.445, 15.572], [5.046, 7.949, 14.471], [4.29, 4.339, 20.548], [6.039, 6.823, 22.307], [6.041, 1.572, 22.301], [2.589, 5.797, 18.676], [4.006, 0.646, 16.563], [4.288, 6.864, 20.352], [2.149, 8.26, 17.968], [4.29, 1.613, 20.347], [9.538, 1.57, 22.306], [0.791, 9.588, 20.547], [2.541, 0.202, 20.832], [0.788, 6.866, 20.357], [4.536, 3.398, 17.188], [7.887, 1.36, 18.129], [7.793, 8.116, 21.938], [2.627, 4.486, 16.887], [2.54, 9.264, 22.36], [0.788, 1.615, 20.35], [4.29, 2.864, 21.933], [9.544, 9.263, 22.363], [9.539, 6.821, 22.316], [0.677, 6.934, 18.254], [9.541, 5.454, 20.841], [0.851, 1.422, 18.17], [0.79, 2.866, 21.936], [6.044, 0.2, 20.832], [2.54, 5.454, 20.84], [6.092, 4.62, 16.885], [7.527, -0.002, 16.691], [9.777, 9.754, 15.031], [6.0, 0.872, 18.723], [8.139, 6.482, 14.716], [4.19, 7.271, 18.174], [4.179, 1.723, 18.214], [6.041, 4.012, 22.361], [10.158, 6.613, 14.742], [2.353, 5.999, 15.197], [2.322, 2.842, 18.265], [6.13, 5.578, 18.669], [9.541, 4.011, 22.363], [4.403, 6.084, 14.476], [2.54, 4.012, 22.363], [1.073, 4.741, 11.053], [5.73, 2.424, 12.675], [2.763, 9.817, 17.151], [5.164, 0.317, 14.168], [4.145, 8.746, 16.772], [0.692, 5.319, 17.086], [7.481, 8.233, 15.492], [0.866, 1.59, 13.975], [8.755, 9.275, 16.256], [0.47, 3.217, 14.443], [3.201, 1.777, 14.62], [0.87, 4.639, 13.433], [4.615, 3.765, 12.72], [4.337, 5.922, 16.667], [4.046, 4.011, 14.379], [8.644, 4.758, 9.987], [3.116, 3.317, 11.856], [7.985, 5.77, 16.741], [0.737, 0.024, 14.735]]}, "run_times": ["melt and quench of 2 cells with the learned potential PET-MAD, 64 runs (163 atoms): 1,989 to 5,285 s each on 4 vCPUs (AMD EPYC, Intel Xeon).", "r²SCAN relaxation, 127 runs (163 atoms): 100 to 832 s each on 16 vCPUs (AMD EPYC, Intel Xeon).", "HSE06 single point, 4 runs (163 atoms): 403 to 799 s each on 16 vCPUs (AMD EPYC, Intel Xeon)."]}